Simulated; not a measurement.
{"formula": "In2SiF6", "space_group": "Fmmm", "property": "surface energy and band edges", "of": {"face": "(0 1 3)", "termination": "In, with F at 0.14 Å, F at 1.39 Å and SiF2 at 1.78 Å beneath it as cut"}, "method": {"name": "r²SCAN+rVV10 on a slab, with HSE06 for the band edges that are marked so", "program": "dft", "known_error": "In our tests on ten faces, ionisation energies were on average 0.4 eV off in HSE06 and 0.8 in r²SCAN, and up to 1.1 and 1.7 too low (MgO), and seven faces' affinities 0.3 and 0.4 eV off on average, and up to 0.9 and 1.2; the surface energy is untested."}, "notes": ["Layers, chains or molecules can stay where the learned potential left them, with forces under the limit, so the outer atoms' moves are unsure.", "The cut isn't flat, but goes round some atoms.", "The cut breaks 5.3 In–F (2.53 Å) bonds per nm², for the two new faces together.", "The slab is bare and stoichiometric. A learned potential (PET-OMat) chose its cut and starting positions, from which r²SCAN+rVV10 relaxed it, with its middle held. A reconstruction may have been missed.", "The remaining notes are on the crystal's structure and ground state.", "The gap of a halide in r²SCAN+rVV10 is typically 25 to 35% too narrow, by our tests."], "structure": {"cell": {"a": 6.041, "b": 7.084, "c": 13.273}, "sites": [["In", "8i", 0, 0, 0.3417], ["Si", "4a", 0, 0, 0], ["F", "8g", 0.2837, 0, 0], ["F", "16m", 0, 0.1666, 0.0906]], "relaxed_in": "r²SCAN+rVV10", "starting_structure": "a guess, made by putting other elements into another crystal's structure, and relaxing or resizing it with learned potentials", "slab": {"atoms": 81, "thickness_A": 16.9, "surface_cell": {"a": 6.04, "b": 12.53, "gamma": 90.0}}}, "values": {"surface_energy_J_per_m2": 0.22, "ionisation_energy_eV": 5.64, "electron_affinity_eV": 3.13, "ionisation_energy_hse06_eV": 5.8, "electron_affinity_hse06_eV": 2.78, "gap_at_face_eV": 2.51, "tensile_surface_stress_averaged_over_directions_N_per_m": 0.1, "outer_atoms_move_out_from_slab_middle_A": {"In": -0.12}}, "ground_state": {"method": "r²SCAN+rVV10", "program": "dft", "energy_above_hull_meV_per_atom": 0, "magnetic_order": "none"}, "notes_on_the_results": {"notes": ["The remaining notes are on the crystal's structure and ground state.", "The crystal's relaxation began in space group C2/m with 9 atoms in the primitive cell, and ended within 0.03 Å of the higher symmetry of space group Fmmm."]}, "run_times": {"this_property": ["The learned potential PET-OMat, first guess at the structure, which DFT may not use (9 atoms): 9 s on 4 vCPUs (Intel Xeon).", "The learned potential PET-OMat, screening and relaxations of candidate slabs, 3 runs (at most 128 atoms): from 85 s (1 face) to 4.8 min (14 faces) on 16 vCPUs, summing to 9.6 min.", "r²SCAN+rVV10 relaxation in a fixed cell, 6 runs (cell with vacuum): from 10 s (18 atoms, 16 k-points, 4 steps) to 2.5 min (81 atoms, 6 k-points, 15 steps) on 16 vCPUs (AMD EPYC), summing to 4.3 min.", "r²SCAN+rVV10 single point, 5 runs: from 12 s (18 atoms, 9 k-points, cell with vacuum) to 18 s (18 atoms, 25 k-points, cell with vacuum) on 4 vCPUs (AMD EPYC), summing to 72 s.", "r²SCAN+rVV10 single point, 6 runs (cell with vacuum): from 10 s (27 atoms, 12 k-points) to 53 s (81 atoms, 8 k-points) on 16 vCPUs (AMD EPYC), summing to 2.2 min.", "r²SCAN+rVV10 single point (9 atoms, 100 k-points): 8 s on 4 vCPUs (AMD EPYC).", "r²SCAN+rVV10 single point with band energies, 3 runs (cell with vacuum): from 16 s (27 atoms, 25 k-points, bands at 24 k-points) to 64 s (81 atoms, 8 k-points, bands at 17 k-points) on 16 vCPUs (AMD EPYC), summing to 1.8 min.", "r²SCAN+rVV10 single point with band energies, 2 runs (9 atoms, bands at 1 k-point): 6 s (48 k-points) and 7 s (72 k-points) on 4 vCPUs (AMD EPYC).", "HSE06 single point with band energies (9 atoms, 72 k-points, bands at 4 k-points): 16 s on 16 vCPUs (AMD EPYC).", "HSE06 single point, 3 runs (cell with vacuum): from 16 s (27 atoms, 4 k-points) to 36 s (54 atoms, 2 k-points) on 16 vCPUs (AMD EPYC), summing to 69 s.", "Together these used 5.3 vCPU-hours.", "These runs were for 3 cuts of its faces together."]}}